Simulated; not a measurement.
{"series": "added HBr, on bare monoclinic ZrO₂(-111)", "what_changes": "the coverage", "about": "These values are gathered from the members' own records, and the series may have further members that aren't given here. A pair of members is compared in the methods that have both. The methods disagree on it if two put it in opposite orders, each by more than any stated margin, and it's otherwise too close to tell if one is within that margin. Signs are counted likewise. A percentage is null where the mean size is within the margin. Agreement between methods doesn't show that they're right.", "quantities": [{"quantity": "the mean energy of HBr(g) → HBr(surface, split or whole), in eV", "methods_and_checks": ["r²SCAN+rVV10, on the lowest structures that a search on learned potentials and DFT's relaxations found. A mean or a change counts from the starting surface. RPBE, rev-vdW-DF2 and HSE06 are single points on the r²SCAN+rVV10 structures and lattice, and of those only rev-vdW-DF2 has dispersion. The cell keeps the untreated lattice, so a modified layer can be strained. Energies have no zero-point, thermal or spin–orbit terms, and none is a barrier. These values haven't been checked against measurements."], "members": [{"member": "0.8 per nm², or 1/3 for each (1×1) cell of the unreconstructed face", "note": "The added atoms lie on the surface, and break none of its back bonds. Still whole: 0 of the 1 HBr.", "r²SCAN+rVV10": -2.25, "RPBE": -1.23, "rev-vdW-DF2": -1.95, "HSE06": -1.87}, {"member": "1.5 per nm², or 2/3 for each (1×1) cell of the unreconstructed face", "note": "The added atoms lie on the surface, and break none of its back bonds. Still whole: 0 of the 2 HBr.", "r²SCAN+rVV10": -2.25, "RPBE": -1.22, "rev-vdW-DF2": -1.95, "HSE06": -1.87}, {"member": "3.0 per nm², or 4/3 for each (1×1) cell of the unreconstructed face", "note": "Back bonds broken in the cell: 2. Added atoms that lie beneath a neighbour, other than H on N, O or a halogen: 0. Still whole: 0 of the 4 HBr. New bonds among the surface's own atoms: 1 Zr–O. A structure with no broken back bond, and no added atom beneath a neighbour, is within 0.01 eV for each added atom, which is too near to rank. Formed, and still on the surface: 1 H₂O (1 bonded to an atom of the surface).", "r²SCAN+rVV10": -2.05, "RPBE": -1.08, "rev-vdW-DF2": -1.77, "HSE06": -1.68}, {"member": "5.3 per nm², or 7/3 for each (1×1) cell of the unreconstructed face", "note": "Back bonds broken in the cell: 4. Added atoms that lie beneath a neighbour, other than H on N, O or a halogen: 0. Still whole: 0 of the 7 HBr. New bonds among the surface's own atoms: 2 Zr–O. Formed, and still on the surface: 2 H₂O (2 bonded to an atom of the surface).", "r²SCAN+rVV10": -1.75, "RPBE": -0.83, "rev-vdW-DF2": -1.51, "HSE06": -1.41}, {"member": "6.8 per nm², or 3 for each (1×1) cell of the unreconstructed face", "note": "Back bonds broken in the cell: 6. Added atoms that lie beneath a neighbour, other than H on N, O or a halogen: 0. Still whole: 0 of the 9 HBr. New bonds among the surface's own atoms: 3 Zr–O. Formed, and still on the surface: 3 H₂O (3 bonded to an atom of the surface).", "r²SCAN+rVV10": -1.47, "RPBE": -0.54, "rev-vdW-DF2": -1.25, "HSE06": -1.13}, {"member": "10.5 per nm², or 14/3 for each (1×1) cell of the unreconstructed face", "note": "Back bonds broken in the cell: 6. Added atoms that lie beneath a neighbour, other than H on N, O or a halogen: 0. Still whole: 5 of the 14 HBr. New bonds among the surface's own atoms: 3 Zr–O. Formed, and still on the surface: 3 H₂O (3 bonded to an atom of the surface).", "r²SCAN+rVV10": -1.05, "RPBE": -0.32, "rev-vdW-DF2": -0.89, "HSE06": -0.75}], "agreement": {"margin": 0.03, "all methods": {"on_each_member's_sign": {"agree": 6, "disagree": 0}, "on_each_pair's_order": {"agree": 14, "disagree": 0, "too_close_to_tell": 1}}, "RPBE against r²SCAN+rVV10": {"on_each_member's_sign": {"agree": 6, "disagree": 0}, "on_each_pair's_order": {"agree": 14, "disagree": 0, "too_close_to_tell": 1}, "mean_difference": 0.933, "mean_absolute_difference_as_percent_of_the_mean_size": 51.8, "mean_absolute_difference_in_changes_between_members_as_percent_of_their_mean_size": 21.3}, "rev-vdW-DF2 against r²SCAN+rVV10": {"on_each_member's_sign": {"agree": 6, "disagree": 0}, "on_each_pair's_order": {"agree": 14, "disagree": 0, "too_close_to_tell": 1}, "mean_difference": 0.25, "mean_absolute_difference_as_percent_of_the_mean_size": 13.9, "mean_absolute_difference_in_changes_between_members_as_percent_of_their_mean_size": 11.3}, "HSE06 against r²SCAN+rVV10": {"on_each_member's_sign": {"agree": 6, "disagree": 0}, "on_each_pair's_order": {"agree": 14, "disagree": 0, "too_close_to_tell": 1}, "mean_difference": 0.352, "mean_absolute_difference_as_percent_of_the_mean_size": 19.5, "mean_absolute_difference_in_changes_between_members_as_percent_of_their_mean_size": 6.4}}}, {"quantity": "the rise of the vacuum level over the slab's inside, in eV", "methods_and_checks": [{"for": ["0.8 per nm², or 1/3 for each (1×1) cell of the unreconstructed face", "1.5 per nm², or 2/3 for each (1×1) cell of the unreconstructed face"], "about": "r²SCAN+rVV10, on the lowest structures that a search on learned potentials and DFT's relaxations found. A mean or a change counts from the starting surface. RPBE, rev-vdW-DF2 and HSE06 are single points on the r²SCAN+rVV10 structures and lattice, and of those only rev-vdW-DF2 has dispersion. The cell keeps the untreated lattice, so a modified layer can be strained. Energies have no zero-point, thermal or spin–orbit terms, and none is a barrier. These values haven't been checked against measurements."}, {"for": ["3.0 per nm², or 4/3 for each (1×1) cell of the unreconstructed face", "5.3 per nm², or 7/3 for each (1×1) cell of the unreconstructed face", "6.8 per nm², or 3 for each (1×1) cell of the unreconstructed face", "10.5 per nm², or 14/3 for each (1×1) cell of the unreconstructed face"], "about": "r²SCAN+rVV10, on the lowest structures that a search on learned potentials and DFT's relaxations found. A mean or a change counts from the starting surface. RPBE, rev-vdW-DF2 and HSE06 are single points on the r²SCAN+rVV10 structures and lattice, and of those only rev-vdW-DF2 has dispersion. The cell keeps the untreated lattice, so a modified layer can be strained. Energies have no zero-point, thermal or spin–orbit terms, and none is a barrier. These values haven't been checked against measurements. A rebuilt layer's shift of levels depends on the structure that its search ended in, which all the methods share. In 76 such layers a second search moved it by a mean 22% (0.24 eV) in r²SCAN+rVV10, and by up to 2 eV, with a change of sign. It moved 78 plain overlayers' shifts by a mean 4%, and seven of those by 0.05 to 0.5 eV."}], "members": [{"member": "0.8 per nm², or 1/3 for each (1×1) cell of the unreconstructed face", "r²SCAN+rVV10": 0.18, "RPBE": 0.2, "rev-vdW-DF2": 0.16, "HSE06": 0.18}, {"member": "1.5 per nm², or 2/3 for each (1×1) cell of the unreconstructed face", "r²SCAN+rVV10": 0.31, "RPBE": 0.34, "rev-vdW-DF2": 0.27, "HSE06": 0.31}, {"member": "3.0 per nm², or 4/3 for each (1×1) cell of the unreconstructed face", "r²SCAN+rVV10": 0.52, "RPBE": 0.55, "rev-vdW-DF2": 0.44, "HSE06": 0.52}, {"member": "5.3 per nm², or 7/3 for each (1×1) cell of the unreconstructed face", "r²SCAN+rVV10": 1.24, "RPBE": 1.23, "rev-vdW-DF2": 1.08, "HSE06": 1.26}, {"member": "6.8 per nm², or 3 for each (1×1) cell of the unreconstructed face", "r²SCAN+rVV10": 1.64, "RPBE": 1.58, "rev-vdW-DF2": 1.44, "HSE06": 1.68}, {"member": "10.5 per nm², or 14/3 for each (1×1) cell of the unreconstructed face", "RPBE": 1.99, "rev-vdW-DF2": 1.81, "HSE06": 2.09}]}, {"quantity": "the mean energy of HBr(g) → HBr(surface, split or whole), with the RPA, in eV", "methods_and_checks": ["r²SCAN+rVV10, as for the other mean energy. The RPA is exact exchange and the random-phase approximation's correlation on PBEsol's orbitals, in the DFT code, as single points without spin on the r²SCAN+rVV10 structures, and rSE adds renormalised single excitations. The slabs have one shifted k-point, or 2×2 where that needed a large correction, and 10 Å or more of vacuum, and the response a cutoff of 200 eV, with the DFT code's own corrections for the mesh and that cutoff. A 2×2 mesh moved three such energies by at most 2%, and six with large corrections by 1 to 22% (about 0.02 eV at most). 400 eV moved three on Si(100) by about 1%. These values haven't been checked against measurements."], "members": [{"member": "0.8 per nm², or 1/3 for each (1×1) cell of the unreconstructed face", "note": "rSE may overbind on a metal with an empty d shell: against 13 measured adsorptions on TiO₂ it did so by a mean 29% (0.23 eV), where the plain RPA erred by 8%.", "r²SCAN+rVV10": -2.25, "RPA": -2.01, "RPA+rSE": -2.11}, {"member": "1.5 per nm², or 2/3 for each (1×1) cell of the unreconstructed face", "note": "rSE may overbind on a metal with an empty d shell: against 13 measured adsorptions on TiO₂ it did so by a mean 29% (0.23 eV), where the plain RPA erred by 8%.", "r²SCAN+rVV10": -2.25, "RPA": -2.01, "RPA+rSE": -2.11}, {"member": "3.0 per nm², or 4/3 for each (1×1) cell of the unreconstructed face", "note": "rSE may overbind on a metal with an empty d shell: against 13 measured adsorptions on TiO₂ it did so by a mean 29% (0.23 eV), where the plain RPA erred by 8%.", "r²SCAN+rVV10": -2.05, "RPA": -1.84, "RPA+rSE": -1.93}, {"member": "5.3 per nm², or 7/3 for each (1×1) cell of the unreconstructed face", "note": "rSE may overbind on a metal with an empty d shell: against 13 measured adsorptions on TiO₂ it did so by a mean 29% (0.23 eV), where the plain RPA erred by 8%.", "r²SCAN+rVV10": -1.75, "RPA": -1.56, "RPA+rSE": -1.61}, {"member": "6.8 per nm², or 3 for each (1×1) cell of the unreconstructed face", "note": "rSE may overbind on a metal with an empty d shell: against 13 measured adsorptions on TiO₂ it did so by a mean 29% (0.23 eV), where the plain RPA erred by 8%.", "r²SCAN+rVV10": -1.47, "RPA": -1.28, "RPA+rSE": -1.34}, {"member": "10.5 per nm², or 14/3 for each (1×1) cell of the unreconstructed face", "note": "rSE may overbind on a metal with an empty d shell: against 13 measured adsorptions on TiO₂ it did so by a mean 29% (0.23 eV), where the plain RPA erred by 8%.", "r²SCAN+rVV10": -1.05, "RPA": -0.89, "RPA+rSE": -0.95}], "agreement": {"margin": 0.03, "all methods": {"on_each_member's_sign": {"agree": 6, "disagree": 0}, "on_each_pair's_order": {"agree": 14, "disagree": 0, "too_close_to_tell": 1}}, "RPA against r²SCAN+rVV10": {"on_each_member's_sign": {"agree": 6, "disagree": 0}, "on_each_pair's_order": {"agree": 14, "disagree": 0, "too_close_to_tell": 1}, "mean_difference": 0.205, "mean_absolute_difference_as_percent_of_the_mean_size": 11.4, "mean_absolute_difference_in_changes_between_members_as_percent_of_their_mean_size": 6.6}, "RPA+rSE against r²SCAN+rVV10": {"on_each_member's_sign": {"agree": 6, "disagree": 0}, "on_each_pair's_order": {"agree": 14, "disagree": 0, "too_close_to_tell": 1}, "mean_difference": 0.128, "mean_absolute_difference_as_percent_of_the_mean_size": 7.1, "mean_absolute_difference_in_changes_between_members_as_percent_of_their_mean_size": 3.1}}}, {"quantity": "the energy to take off H₂O(g), in eV", "methods_and_checks": ["r²SCAN+rVV10. Each value is one local removal from the lowest structure that a search found, with ligands from within 5 Å. What stays behind was only relaxed, so a value is an upper bound, and can jump by several eV between members with the atom that was within reach and how well its hole heals. All the methods share those structures, so their agreement doesn't make such a jump a trend in etching. None has been checked against a measurement. RPBE, rev-vdW-DF2 and HSE06 are single points on the r²SCAN+rVV10 structures and lattice, and of those only rev-vdW-DF2 has dispersion. The cell keeps the untreated lattice, so a modified layer can be strained. Energies have no zero-point, thermal or spin–orbit terms, and none is a barrier."], "members": [{"member": "1.5 per nm², or 2/3 for each (1×1) cell of the unreconstructed face", "note": "Bonds cut: 3 Zr–O and 2 O–H. It had none of its 2 ligands, and took 2 from other atoms. With the rest in its lowest known form it would be 1.96 eV in r²SCAN+rVV10.", "r²SCAN+rVV10": 2.79, "RPBE": 1.74, "rev-vdW-DF2": 2.49, "HSE06": 2.4}, {"member": "3.0 per nm², or 4/3 for each (1×1) cell of the unreconstructed face", "note": "Bonds cut: 1 Zr–O. It had 2 of its 2 ligands already.", "r²SCAN+rVV10": 1.35, "RPBE": 0.72, "rev-vdW-DF2": 1.2, "HSE06": 1.05}, {"member": "5.3 per nm², or 7/3 for each (1×1) cell of the unreconstructed face", "note": "Bonds cut: 2 Zr–O and 1 O–H. It had 1 of its 2 ligands, and took 1 from other atoms.", "r²SCAN+rVV10": 1.41, "RPBE": 0.6, "rev-vdW-DF2": 1.19}, {"member": "6.8 per nm², or 3 for each (1×1) cell of the unreconstructed face", "note": "Bonds cut: 1 Zr–O. It had 2 of its 2 ligands already.", "r²SCAN+rVV10": 1.11, "RPBE": 0.45, "rev-vdW-DF2": 0.99, "HSE06": 0.85}, {"member": "10.5 per nm², or 14/3 for each (1×1) cell of the unreconstructed face", "note": "Bonds cut: 1 Zr–O. It had 2 of its 2 ligands already.", "RPBE": 0.47, "rev-vdW-DF2": 1.03, "HSE06": 0.86}]}, {"quantity": "the energy to take off ZrBr₄(g), in eV", "methods_and_checks": ["r²SCAN+rVV10. Each value is one local removal from the lowest structure that a search found, with ligands from within 5 Å. What stays behind was only relaxed, so a value is an upper bound, and can jump by several eV between members with the atom that was within reach and how well its hole heals. All the methods share those structures, so their agreement doesn't make such a jump a trend in etching. None has been checked against a measurement. RPBE, rev-vdW-DF2 and HSE06 are single points on the r²SCAN+rVV10 structures and lattice, and of those only rev-vdW-DF2 has dispersion. The cell keeps the untreated lattice, so a modified layer can be strained. Energies have no zero-point, thermal or spin–orbit terms, and none is a barrier."], "members": [{"member": "5.3 per nm², or 7/3 for each (1×1) cell of the unreconstructed face", "note": "Bonds cut: 5 Zr–O and 4 Zr–Br. It had 1 of its 4 ligands, and took 3 from other atoms.", "r²SCAN+rVV10": 6.29, "RPBE": 2.13, "rev-vdW-DF2": 5.46, "HSE06": 4.53}, {"member": "6.8 per nm², or 3 for each (1×1) cell of the unreconstructed face", "note": "Bonds cut: 6 Zr–O and 3 Zr–Br. It had 1 of its 4 ligands, and took 3 from other atoms.", "r²SCAN+rVV10": 4.6, "RPBE": 0.17, "rev-vdW-DF2": 3.86, "HSE06": 2.9}, {"member": "10.5 per nm², or 14/3 for each (1×1) cell of the unreconstructed face", "note": "Bonds cut: 3 Zr–Br, 5 Zr–O and 2 Br–H. It had 2 of its 4 ligands, but by the net change it left 1 of those behind, and took 3 from other atoms. With the rest in its lowest known form it would be 2.28 eV in r²SCAN+rVV10.", "RPBE": -0.39, "rev-vdW-DF2": 2.32, "HSE06": 1.31}]}]}